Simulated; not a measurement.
{"fragment": "Ru(acac)2(CO)2", "formula": "RuC12H14O6", "covered_by": "NH*, 10 in the cell, or 5.9 a nm²", "abbreviations": {"acac": "acetylacetonate, C5H7O2"}, "face": "Ru(10-15)", "about": "Part of a network of reactions for the thermal atomic layer deposition of Ru on itself. The slab was cut from the crystal at rev-vdW-DF2's lattice (a = 2.711, c = 4.276 Å), and is 7.2 Å thick, with its lowest 50% of atoms held. It has narrow (0001) terraces, between steps of both close-packed sorts. In rev-vdW-DF2's tests of this slab with Cl, CO and an adatom, a finer k-mesh than the energies' moved an energy of adsorption by up to 0.01 eV (0.6%), a wider cell (where the site was the same) by 0.01 eV (0.6%), and more held layers by 0.13 eV (7.0%), where the percentages are of those energies' mean size.", "method": "Plane-wave PAW DFT in our DFT code. rev-vdW-DF2 made the structures and vibrations, from starts that learned potentials proposed, and r²SCAN+rVV10, optB88-vdW and RPBE are single points on those structures. optB88-vdW is close kin to rev-vdW-DF2, so their agreement shows little. RPBE has no dispersion, so it binds large fragments too weakly, to the slab and to each other. A star marks what is adsorbed. Energies are electronic, with no zero-point energy unless they say so. PET-MAD ran with D3 dispersion. The slab is Ru100, with its lowest 50 atoms held, in a cell of 1.69 nm² by 30 Å, with a dipole correction. Its k-mesh is 2×2 shifted for structures and 2×2 shifted for energies, which are extrapolated from a Gaussian smearing of 0.2 eV. Each energy had a search for lower electronic states. rev-vdW-DF2's also tested for a magnet, and the other methods have spin only where it found one. In a bond or a structure the slab's atoms are marked (s) and the layer's (l), and z is from the slab's highest atom under the layer alone. Atoms count as bonded within 1.22 times the sum of their covalent radii plus 0.1 Å, and hollows of different stacking aren't told apart. Wavenumbers are with the slab held still, so by the reduced mass the stretch of a bond to one of its atoms is too low, by up to about half where that atom is much the lighter. The layer is held still too, so the stretch of a heavy atom's bond to one of its light atoms can be several times too low. The layer's copies are spectators, and whatever the equation names is added to them. Every structure has that same count, which stay whole on the slab but are arranged anew, and its energy is taken against the layer alone, as its own search arranged it, which needn't be the lowest way. What is added can squeeze the spectators into the rest of a small cell, which can cost more than on a wide face at this coverage. Only a metal atom that is added, bare or in a complex, may bond to spectators, and not if one of its ligands is their like. Any other bond to one counts as another species, and so as another step. Whether such a layer would form, or last at a process's temperature, isn't tested here.", "the_layer_alone_in_rev-vdW-DF2": {"copies_by_their_bonds": {"N to 3 Ru": 8, "N to 4 Ru": 2}}, "known_errors": ["Against 9 binding energies of H, O and small molecules on Ru, Rh and Ir, derived from measurements, the mean absolute error was 0.33 eV (29% of the mean size) in rev-vdW-DF2, 0.49 (43%) in r²SCAN+rVV10, 0.33 (29%) in optB88-vdW and 0.29 (25%) in RPBE. In rev-vdW-DF2, all of them were too strong. RPBE's error is mostly that of NH₃ and two alkanes, which it binds too weakly or not at all. In rev-vdW-DF2, 7 differences between them of over 0.2 eV (0.61 on average) were 25% off, and 100% had the right sign. So rev-vdW-DF2 missed our pass mark (0.2 eV and 25%, with differences under 50% off and 85% right in sign). Trends between faces are barely tested. No measured case had a halogen, a precursor or a large ligand, or was on Mo or a compound.", "In all 26 whole reactions that were checked against tabulated enthalpies (of metal halides, carbonyls and RuO₄), all four methods put the way from the gaseous precursor to the film too far uphill, by a mean 1.6 to 1.9 eV a molecule (47% to 57% of the mean size). Their spread doesn't show this error, and how it's shared among the steps is unknown.", "That check is of clean faces. Among spectators only two values were checked, water's binding among O on Ru and CO's barrier to burning among O on Rh (with 0.44 of a layer, against the measured 0.5), and the mean absolute error was 0.18 eV (20% of the mean size) in rev-vdW-DF2, 0.33 (37%) in r²SCAN+rVV10, 0.18 (21%) in optB88-vdW and 0.27 (30%) in RPBE. These are too few for a pass.", "A lower arrangement may exist. A fragment that is no step's reactant has seldom had such a start.", "Of 161 random states and tops on covered faces, a search twice as long from another seed found one lower by over 0.1 eV for 29 (18%), by 1.12 eV at most, and only a higher one for 25. It found one for 1 of the 2 that had none.", "In 14 random cases with no spin in the narrower cells, VASP's r²SCAN+rVV10 gave the saddles' heights over their two ends within 0.008 eV of this program's on average (1.0% of their mean size), and 0.04 eV at worst."], "search": "The learned potential PET-MAD relaxed 56 starts, and then 48 changes to the lowest. The starts brought the free molecule down onto the layer or into a hole in it, or took its poses from the clean face, so a lower form may lie behind a barrier. One more had DFT's state on the clean face, held while the spectators settled. Some were set aside, as two spectators came within bonding distance (1 start). Another learned potential relaxed the lowest again. DFT relaxed 8 of the proposed structures. The given state is from one that was taken from the path of a step.", "reaction": "Ru(acac)2(CO)2(g) → Ru(acac)2(CO)2*", "its_energy_eV": {"covered": {"rev-vdW-DF2": -2.24, "r²SCAN+rVV10": -2.81, "optB88-vdW": -2.38, "RPBE": 0.46, "range": "3.27 eV, 166% of their mean size (0.57 eV without RPBE)", "signs": "differ, but only by RPBE's"}, "clean": {"rev-vdW-DF2": -3.62, "r²SCAN+rVV10": -4.27, "optB88-vdW": -3.53, "RPBE": -0.35}}, "rise_from_the_clean_face_eV": {"rev-vdW-DF2": 1.38, "r²SCAN+rVV10": 1.46, "optB88-vdW": 1.15, "RPBE": 0.81, "range": "0.65 eV, 54% of their mean size (0.31 eV without RPBE)", "signs": "agree"}, "entrance": "PET-MAD pressed the molecule through the layer onto the slab and lifted it off in several ways, and DFT relaxed only the highest point of the lowest one or two, with the height of its centre held and springs that keep its bonds from stretching far, which can raise it. A point whose layer then moved by over 0.8 Å is passed over, so the easiest way in may be lower. It lay 2.8 Å from the slab, and at -0.38 eV against the free molecule in rev-vdW-DF2. So no clear barrier over the gas was seen, but the potential may hide one further in.", "in_rev-vdW-DF2": {"bonded": "Ru to 1 Ru; C to 1 Ru (×2); O to 1 Ru (×2)", "bonded_on_the_clean_face": "Ru to 2 Ru; C to 1 Ru (×3); O to 1 Ru (×3); C to 3 Ru", "bonds_to_the_slab_Å": {"Ru1–Ru(s)": [2.68], "C30–Ru(s)": [2.08], "O31–Ru(s)": [2.34], "C32–Ru(s)": [1.98], "O33–Ru(s)": [2.17]}, "own_bonds_Å": {"C2–C6": 1.51, "Ru1–O7": 2.05, "C6–O7": 1.28, "C6–C8": 1.41, "C8–C10": 1.41, "C10–C11": 1.51, "Ru1–O15": 2.1, "C10–O15": 1.27, "C16–C20": 1.51, "Ru1–O21": 2.11, "C20–O21": 1.27, "C20–C22": 1.42, "C22–C24": 1.4, "C24–C25": 1.5, "Ru1–O29": 2.08, "C24–O29": 1.3, "Ru1–C30": 1.94, "C30–O31": 1.23, "Ru1–C32": 1.96, "C32–O33": 1.23}, "bader_charge_e": -1.08, "bader_charges_e": {"Ru1": 1.27, "C2": 0.01, "C6": 0.75, "O7": -1.08, "C8": -0.07, "C10": 0.78, "C11": 0.01, "O15": -1.1, "C16": 0.01, "C20": 0.8, "O21": -1.1, "C22": -0.07, "C24": 0.71, "C25": -0.0, "O29": -1.1, "C30": 0.56, "O31": -1.12, "C32": 0.56, "O33": -1.13}, "work_function_eV": {"the_layer_alone": 3.76, "with_it": 3.65}, "wavenumbers_cm-1": "26 30 38 44 65 71 79 81 97 117 122 131 135 158 162 162 173 177 192 201 212 228 241 246 250 273 291 299 338 409 413 418 426 438 458 480 506 514 536 540 588 599 636 640 652 666 674 764 769 912 919 927 929 985 1001 1005 1008 1008 1010 1010 1013 1188 1188 1242 1248 1332 1336 1339 1343 1382 1399 1402 1416 1420 1422 1424 1431 1435 1452 1486 1495 1504 1534 1538 1547 2879 2928 2933 2948 2952 3000 3003 3011 3025 3040 3044 3047 3094 3095", "to_the_nearest_spectators_Å": ["H27–H(l) 2.46", "H5–N(l) 2.70", "C24–N(l) 3.03"], "structure_Å": "Ru1 0.00 0.00 2.57; C2 1.89 -3.60 4.05; H3 2.83 -3.10 4.30; H4 1.60 -4.28 4.86; H5 2.05 -4.19 3.13; C6 0.82 -2.56 3.78; O7 1.25 -1.50 3.20; C8 -0.50 -2.86 4.16; H9 -0.67 -3.84 4.59; C10 -1.60 -1.98 4.13; C11 -2.95 -2.48 4.57; H12 -3.57 -2.63 3.67; H13 -3.45 -1.71 5.18; H14 -2.90 -3.42 5.13; O15 -1.57 -0.77 3.74; C16 0.37 2.55 6.11; H17 1.41 2.89 5.97; H18 0.39 1.75 6.87; H19 -0.23 3.39 6.48; C20 -0.15 1.99 4.81; O21 0.52 1.01 4.35; C22 -1.31 2.57 4.23; H23 -1.80 3.34 4.82; C24 -1.93 2.24 3.02; C25 -3.25 2.87 2.67; H26 -3.31 3.06 1.59; H27 -4.06 2.16 2.92; H28 -3.42 3.80 3.23; O29 -1.48 1.39 2.14; C30 1.36 0.92 1.53; O31 2.23 1.78 1.49; C32 -0.77 -1.07 1.12; O33 -1.81 -1.73 1.03; Ru(s) 0.64 -0.28 -0.02; Ru(s) 1.97 1.91 -0.83; Ru(s) -2.53 -2.02 -1.00; H(l) -4.21 0.10 1.59; N(l) 3.44 -3.23 1.03; N(l) -0.25 3.76 1.01"}, "doubts": ["Some of these results are doubtful; see the notes after them."], "notes_on_the_results": {"doubts": ["In rev-vdW-DF2 1 of 5 starts of Ru(acac)2(CO)2* on the clean face didn't stay as they were. The lowest of those became Ru(acac)2(CO)* + CO*, 0.40 eV below the given state, which may be short-lived."]}, "run_times": ["a search for a fragment's layers with the learned potential PET-MAD (170 atoms): 4,888 s on 16 vCPUs (AMD EPYC).", "anneals by molecular dynamics, and relaxations with a learned potential, and not DFT (120 atoms): 128 s on one shared H100.", "relaxations with a learned potential, and not DFT, 2 runs (120 to 153 atoms): 1 to 2 s each on one shared H100.", "rev-vdW-DF2 relaxation of a slab in our DFT code, 13 runs (120 to 153 atoms): 173 to 2,467 s each on 16 vCPUs (AMD EPYC, Intel Xeon).", "rev-vdW-DF2 single point on a slab in our DFT code, with a search for lower electronic states, 5 runs (120 to 153 atoms): 76 to 2,288 s each on 16 vCPUs (AMD EPYC, Intel Xeon).", "a search for a fragment's poses with the learned potential PET-MAD (133 atoms): 3,093 s on 16 vCPUs (AMD EPYC).", "a search for a fragment's poses among spectators with the learned potential PET-MAD (153 atoms): 2,351 s on 16 vCPUs (Intel Xeon).", "a search for spectators' places around a held fragment with the learned potential PET-MAD (153 atoms): 165 s on 16 vCPUs (AMD EPYC).", "r²SCAN+rVV10 single point on a slab in our DFT code, with a search for lower electronic states, 3 runs (120 to 153 atoms): 666 to 1,138 s each on 16 vCPUs (Intel Xeon).", "optB88-vdW single point on a slab in our DFT code, with a search for lower electronic states, 3 runs (120 to 153 atoms): 104 to 215 s each on 16 vCPUs (AMD EPYC, Intel Xeon).", "RPBE single point on a slab in our DFT code, with a search for lower electronic states, 3 runs (120 to 153 atoms): 86 to 112 s each on 16 vCPUs (AMD EPYC, Intel Xeon).", "rev-vdW-DF2 force constants of an adsorbate by finite differences in our DFT code, 6 runs (153 atoms): 2,235 to 6,704 s each on 16 vCPUs (Intel Xeon).", "rev-vdW-DF2 relaxation with a molecule's height held in our DFT code, with the learned potential PET-MAD choosing the steps, 2 runs (153 atoms): 1,204 to 2,919 s each on 16 vCPUs (Intel Xeon)."]}